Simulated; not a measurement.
{"formula": "Zr3Pd2N", "space_group": "Cmmm", "property": "orbital make-up of the electronic states", "method": {"name": "r²SCAN, with Löwdin's projections of the states", "program": "our DFT code", "known_error": "In our tests on 61 crystals, our DFT code and VASP agreed within 0.05 eV on a centre and 1 point on a share nine times in ten, but another choice of orbitals often changes a share by 10 to 60% of itself, and typically moves a centre by 0.1 eV, or by 0.3 for an early metal's d and 0.7 for a metal's p."}, "notes": ["Our DFT code projects the states on free atoms' orbitals, made orthogonal by Löwdin's method, and our own script averages over energy, so counts and shares are approximate.", "A shell's centre is the mean energy of the middle 80% of its filled states, over all its element's atoms, and its marks are the means around their 10% and 90% points. Its count includes its share of the bonds, so a formally empty shell has one too.", "What a shell has below the lowest energy that is counted, as in the 2s bands of N, O and F, is left out, so its count can be short.", "Energies are from the Fermi level, and states are counted down to −12 eV. A shell may have gaps between its marks, so its centre is a mean and needn't be a level. Weight in a distant band can pull a mark far out, and the centre too.", "Densities of states are of both spins, and are converged to about 5%, except beside narrow peaks and in dips. Those at the Fermi level are averaged over about 0.1 eV, so beside a steep edge they take in its tail.", "The rest of the states lies in shells that aren't named, such as most elements' outer s, or in no orbital, as between the atoms. Most metals' empty p shells aren't projected on, so their neighbours' counts and shares take in part of that weight."], "structure": {"cell": {"a": 4.595, "b": 13.205, "c": 3.281}, "sites": [["Zr", "2a", 0, 0, 0], ["Zr", "4j", 0, 0.3785, 0.5], ["Pd", "4i", 0, 0.1968, 0], ["N", "2b", 0.5, 0, 0]], "relaxed_in": "r²SCAN", "starting_structure": "a calculated one from the Alexandria database"}, "values": {"filled_shells": {"Zr 4d": {"electrons_per_atom": 2.8, "centre_eV": -2.55, "lower_mark_eV": -5.4, "upper_mark_eV": -0.3}, "Pd 4d": {"electrons_per_atom": 9.2, "centre_eV": -3.6, "lower_mark_eV": -4.8, "upper_mark_eV": -2.1}, "N 2p": {"electrons_per_atom": 4.1, "centre_eV": -4.89, "lower_mark_eV": -6.0, "upper_mark_eV": -3.0}}, "states_at_the_fermi_level_per_eV_per_atom": 0.64, "mean_states_per_eV_per_atom_in_ranges_from_the_fermi_level": {"−1.5 to 0 eV": 0.55, "−0.3 to 0 eV": 0.6, "0 to 0.3 eV": 0.6, "0 to 1.5 eV": 0.66}, "shares_at_the_fermi_level_percent": {"Zr 4d": 69, "Pd 4d": 11, "N 2p": 2, "the rest": 18}, "states_at_the_fermi_level_per_eV_per_atom_of_its_element": {"Zr 4d": 0.89, "Pd 4d": 0.2, "N 2p": 0.071}}, "ground_state": {"method": "r²SCAN", "program": "our DFT code", "energy_above_hull_meV_per_atom": 93, "magnetic_order": "none"}, "notes_on_the_results": {"notes": ["Within 1.5 eV of the Fermi level the density of states, per eV and atom and averaged over about 0.1 eV, is highest (0.87) at the upper end of that range. Within 1.5 eV of the Fermi level it is lowest (0.39) at −1.05 eV."]}, "run_times": {"this_property": ["Our DFT code, r²SCAN single point with density of states (6 atoms, 704 k-points, 4,500-point k-mesh for the density of states): 20 s on 16 vCPUs (AMD EPYC)."]}}